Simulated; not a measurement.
{"formula": "NiPd2Sb2", "space_group": "Ibam", "property": "plasma frequency and Fermi velocity", "method": {"name": "r²SCAN", "program": "The DFT code and BoltzTraP2 26.3.1", "known_error": "In our tests on 28 metals, its plasma frequencies missed the measured ones by 13% in the median and were mostly too high, most of all in the magnets Fe and FeSn, at 1.7 and 2.6 times the measured."}, "notes": ["BoltzTraP2 interpolated the bands from 1376 irreducible k-points. The sums over the Fermi surface are at 300 K, without spin–orbit coupling. The plasma frequency is Drude's, unscreened. All electrons are taken to have one mean free path λ, which isn't calculated. Correlations that make electrons heavier are left out."], "values": {"plasma_frequency_eV": 4.47, "rms_fermi_velocity_1e5_m_per_s": 5.76, "resistivity_times_mean_free_path_1e-16_ohm_m2": 15.5, "lowest_plasma_frequency_eV": 4.05, "highest_plasma_frequency_eV": 5.12, "resistivity_times_mean_free_path_along_best_axis_1e-16_ohm_m2": 12.4, "resistivity_times_mean_free_path_along_worst_axis_1e-16_ohm_m2": 18.2}, "structure": {"cell": {"a": 6.345, "b": 11.024, "c": 5.1}, "sites": [["Ni", "4a", 0, 0, 0.25], ["Pd", "8j", 0.139, 0.3965, 0], ["Sb", "8j", 0.2245, 0.1484, 0]], "relaxed_in": "r²SCAN", "starting_structure": "a calculated one from the Alexandria database"}, "ground_state": {"method": "r²SCAN", "program": "dft", "energy_above_hull_meV_per_atom": 1, "magnetic_order": "none"}, "notes_on_the_results": {"notes": ["The plasma frequency is 5.12 eV along b, 4.17 along a and 4.05 along c, with a root mean square of 4.47. On their own k-mesh, these sums have 0.41 states per eV and atom at the Fermi level.", "The resistivity times λ is 12.4 × 10⁻¹⁶ Ω m² along b, 17.3 along a and 18.2 along c, with a harmonic mean of 15.5."]}, "run_times": {"this_property": ["r²SCAN single point with band energies (10 atoms, 240 k-points, bands at 77 k-points): 31 s on 4 vCPUs (AMD EPYC).", "r²SCAN single point with band energies, 7 runs (10 atoms, 240 k-points): from 15 s to 22 s (both of those: bands at 688 k-points) on 16 vCPUs (AMD EPYC), summing to 2.2 min.", "BoltzTraP2, band interpolation and Boltzmann transport, 4 runs (10 atoms, 5 bands): from 5 s (77 irreducible k-points) to 12 s (1,376 irreducible k-points) on 4 vCPUs (AMD EPYC), summing to 30 s.", "Together these used 39 vCPU-minutes."]}}